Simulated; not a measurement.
{"formula": "Ag2MgAlSe4", "space_group": "I-4", "property": "plasma frequency and Fermi velocity", "method": {"name": "r²SCAN+rVV10", "program": "The DFT code and BoltzTraP2 26.3.1", "known_error": "In our tests on 28 metals, its plasma frequencies missed the measured ones by 13% in the median and were mostly too high, most of all in the magnets Fe and FeSn, at 1.7 and 2.6 times the measured."}, "notes": ["BoltzTraP2 interpolated the bands from 150 irreducible k-points. The sums over the Fermi surface are at 300 K, without spin–orbit coupling. The plasma frequency is Drude's, unscreened. All electrons are taken to have one mean free path λ, which isn't calculated. Correlations that make electrons heavier are left out."], "values": {"plasma_frequency_eV": 1.64, "rms_fermi_velocity_1e5_m_per_s": 1.65, "resistivity_times_mean_free_path_1e-16_ohm_m2": 34.0, "lowest_plasma_frequency_eV": 1.56, "highest_plasma_frequency_eV": 1.68, "resistivity_times_mean_free_path_along_best_axis_1e-16_ohm_m2": 30.4, "resistivity_times_mean_free_path_along_worst_axis_1e-16_ohm_m2": 44.6}, "structure": {"cell": {"a": 5.988, "c": 11.219}, "sites": [["Ag", "2a", 0, 0, 0], ["Ag", "2c", 0, 0.5, 0.25], ["Mg", "2b", 0, 0, 0.5], ["Al", "2d", 0, 0.5, 0.75], ["Se", "8g", 0.2302, 0.2635, 0.6308]], "relaxed_in": "r²SCAN+rVV10", "starting_structure": "a calculated one from the Alexandria database"}, "ground_state": {"method": "r²SCAN+rVV10", "program": "dft", "energy_above_hull_meV_per_atom": 92, "magnetic_order": "none"}, "notes_on_the_results": {"notes": ["The plasma frequency is 1.68 eV in the ab plane and 1.56 along c, with a root mean square of 1.64. On their own k-mesh, these sums have 0.95 states per eV and atom at the Fermi level.", "The resistivity times λ is 30.4 × 10⁻¹⁶ Ω m² in the ab plane and 44.6 along c, with a harmonic mean of 34.0."]}, "run_times": {"this_property": ["r²SCAN+rVV10 single point with band energies, 3 runs (8 atoms, 245 k-points): from 6 s (bands at 67 k-points) to 14 s (bands at 320 k-points) on 16 vCPUs (AMD EPYC), summing to 29 s.", "BoltzTraP2, band interpolation and Boltzmann transport, 2 runs (8 atoms, 3 bands): 2 s (67 irreducible k-points) and 2 s (150 irreducible k-points) on 4 vCPUs (Intel Xeon).", "Together these used 8.0 vCPU-minutes."]}}